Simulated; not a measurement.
{"formula": "Cu3VS4", "space_group": "P-43m", "property": "a first look at the phonon spectrum and its stability", "method": {"name": "harmonic phonons in a learned potential, starting from the crystal as relaxed in r²SCAN", "program": "the learned potential PET-MAD", "settings": {"potential": "PET-MAD"}, "run_in": "PET-MAD", "by_quantity": ["standard entropy: PET-MAD, harmonic, on a structure that the potential relaxed and DFT didn't, at 298 K", "heat capacity: PET-MAD, harmonic, at constant volume, on a structure that the potential relaxed and DFT didn't, at 298 K", "highest phonon at Γ without LO–TO splitting: PET-MAD, harmonic, on a structure that the potential relaxed and DFT didn't"], "in_general": "The potential, and not DFT, relaxes the crystal. Force constants come from moving each atom in a supercell. A potential has no electric fields or spins, so the LO–TO splitting is missing. In PET-MAD, 14 of 217 non-magnetic crystals known at room temperature have imaginary modes, and nine in ten of the stable ones' entropies lie within 8% of measured ones (CRC Handbook; Robie and Hemingway, 1995). The potential gives the forces, and no DFT is run. Our own scripts relax the crystal, and find the force constants and frequencies at the calculated wavevectors. phonopy interpolates, and the scripts sum over its modes."}, "notes": ["Harmonic phonons in the learned potential PET-MAD, which learned r²SCAN, from moving each atom in a supercell at least 18 Å across. The potential itself relaxed the crystal, to 19.65 Å³ per atom, and every value here is for that structure, which DFT didn't relax. The potential has no electric fields, so a polar insulator's LO–TO splitting is missing, and the top of its spectrum may be too low.", "Dispersion: every mode's frequency in cm⁻¹ along three lines from Γ, in the reciprocal axes of the conventional cell, up to the wave that doubles the primitive cell. A point with * is interpolated."], "structure": {"cell": {"a": 5.377}, "sites": [["Cu", "3c", 0, 0.5, 0.5], ["V", "1b", 0.5, 0.5, 0.5], ["S", "4e", 0.2634, 0.2634, 0.2634]], "relaxed_in": "r²SCAN", "starting_structure": "a measured one from the Crystallography Open Database"}, "values": {"has_no_imaginary_phonon_by_a_learned_potential": true, "lowest_optical_phonon_at_Γ_(negative_if_imaginary)_by_a_learned_potential_in_cm⁻¹": 85, "highest_phonon_at_Γ_without_the_LO_shift_by_a_learned_potential_in_cm⁻¹": 431, "lowest_phonon_among_the_waves_that_double_the_cell_(negative_if_imaginary)_by_a_learned_potential_in_cm⁻¹": 48, "most_imaginary_phonon_(negative_or_0_if_there_is_none)_by_a_learned_potential_in_cm⁻¹": 0, "top_of_the_phonon_spectrum_by_a_learned_potential_in_cm⁻¹": 445, "mean_phonon_frequency_by_a_learned_potential_in_cm⁻¹": 228, "ratio_of_the_lowest_phonon_gap's_upper_edge_to_its_lower_(1_if_there_is_no_gap)_by_a_learned_potential": 1.34, "zero-point_energy_by_a_learned_potential_in_meV_per_atom": 42.4, "vibrational_entropy_at_298_K_by_a_learned_potential_in_J/(K·mol_of_atoms)": 28.4, "harmonic_heat_capacity_at_298_K_by_a_learned_potential_in_J/(K·mol_of_atoms)": 22.1}, "notes_on_the_results": {"notes": ["Stability: no mode is imaginary at the wavevectors that were calculated, and the interpolation finds none between them, though it can miss a weak instability to a uniform strain.", "At Γ the optical modes are at 85 (×3), 145 (×3), 206 (×3), 266 (×3), 285 (×3), 296 (×2), 399 and 431 (×3) cm⁻¹. The whole spectrum's top is 445 cm⁻¹.", "On the zone's boundary, where a wave doubles the cell, the lowest mode at each point is 48 cm⁻¹ at X, 51 cm⁻¹ at M and 56 cm⁻¹ at R. The softest has 57% of its kinetic energy on Cu, 32% on S and 12% on V, and moves the atoms mostly across the wavevector. Cu moves furthest.", "Branches, with each element's share of their kinetic energy: 6 from 0 to 108 cm⁻¹ (74% Cu, 22% S); 3 from 144 to 182 cm⁻¹ (85% Cu); 3 from 198 to 208 cm⁻¹ (37% S, 32% Cu, 30% V); 8 from 248 to 312 cm⁻¹ (86% S, 12% Cu); 1 from 389 to 399 cm⁻¹ (98% S); 3 from 431 to 445 cm⁻¹ (51% V, 47% S). The widest gap between them spans 77 cm⁻¹. The lowest gap runs from 108 to 144 cm⁻¹, and the frequency of its upper edge is 1.34 times that of its lower edge.", "The mean frequency is 228 cm⁻¹. By element it is 136 for Cu, 312 for V and 276 for S. At 298 K the root-mean-square displacement along one axis is 0.117 Å for Cu, 0.078 Å for V and 0.097 Å for S.", "The zero-point energy is 42.4 meV per atom, and the vibrational free energy, with it, is −1 meV per atom at 298 K, −118 at 600 K and −332 at 1000 K. At 298 K the entropy is 28.4 and the heat capacity at constant volume 22.1 J/(K·mol of atoms), which is 89% of 3R. These leave out anharmonicity, thermal expansion and any part of the electrons or spins.", "Along (ζ, 0, 0), ζ = 0: 0 (×3), 85 (×3), 145 (×3), 206 (×3), 266 (×3), 285 (×3), 296 (×2), 399, 431 (×3); ζ = 1/8*: 17 (×2), 38, 84 (×2), 85, 145 (×2), 147, 206, 206 (×2), 265 (×2), 267, 285, 286 (×2), 295, 295, 399, 431 (×2), 433; ζ = 1/4*: 32 (×2), 70, 83 (×2), 85, 145 (×2), 151, 204, 206 (×2), 261 (×2), 269, 286, 290 (×2), 294, 294, 398, 432 (×2), 439; ζ = 3/8*: 43 (×2), 80 (×2), 86, 92, 144 (×2), 158, 201, 206 (×2), 258 (×2), 272, 285, 292, 292 (×2), 294, 397, 432 (×2), 443; ζ = 1/2: 48 (×2), 79 (×2), 86, 99, 144 (×2), 161, 198, 206 (×2), 257 (×2), 273, 285, 291, 293 (×2), 294, 396, 432 (×2), 444.", "Along (ζ, ζ, 0), ζ = 0: as above; ζ = 1/8*: 24, 34, 46, 83, 84, 85, 145, 146, 147, 205, 206, 206, 263, 265, 266, 286, 287, 288, 295, 295, 398, 431, 432, 434; ζ = 1/4: 47, 58, 79, 79, 85, 88, 144, 147, 155, 203, 205, 207, 256, 263, 265, 283, 288, 295, 296, 298, 396, 433, 437, 440; ζ = 3/8*: 57, 65, 78, 82, 96, 99, 144, 146, 166, 200, 202, 208, 250, 263, 264, 279, 285, 299, 301, 302, 394, 435, 441, 443; ζ = 1/2: 51, 75, 78 (×2), 102 (×2), 145, 145, 172, 199 (×2), 208, 248, 263 (×2), 278, 283, 301, 304 (×2), 393, 436, 443 (×2).", "Along (ζ, ζ, ζ), ζ = 0: as above; ζ = 1/8*: 38 (×2), 54, 82, 85 (×2), 146 (×2), 148, 206 (×2), 207, 263 (×2), 265, 287 (×2), 289, 296 (×2), 398, 433 (×2), 435; ζ = 1/4*: 61 (×2), 73, 90 (×2), 91, 146 (×2), 159, 204 (×2), 206, 258 (×2), 260, 282 (×2), 299, 302 (×2), 394, 438 (×2), 442; ζ = 3/8*: 60 (×2), 62, 102 (×2), 105, 145 (×2), 175, 203 (×2), 205, 254 (×2), 254, 276 (×2), 308, 309 (×2), 390, 443 (×2), 444; ζ = 1/2: 56 (×3), 108 (×3), 144 (×2), 182, 203 (×3), 252 (×3), 274 (×2), 312 (×3), 389, 445 (×3)."]}, "run_times": {"this_calculation": ["The learned potential PET-MAD, relaxation, and finite-displacement phonons in a supercell (256 atoms, 48 displacements): 43 s on 4 vCPUs (AMD EPYC).", "phonopy, phonon spectrum and thermal properties from given force constants (8 atoms): 2 s on 4 vCPUs (Intel Xeon).", "phonopy, phonon dispersion from given force constants (8 atoms): 1 s on 4 vCPUs (Intel Xeon).", "Together these used 3.1 vCPU-minutes."]}}